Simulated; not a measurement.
{"formula": "CuSbBO5", "space_group": "C2/c", "property": "phonon spectrum", "method": {"name": "harmonic phonons by finite displacements in r²SCAN", "program": "Our DFT code for the forces and phonopy 4.13 for the interpolation, with our own scripts for the force constants and sums", "known_error": "In our tests of r²SCAN, 11 of 136 crystals with a measured structure had an imaginary mode, and in 7 crystals whose lowest mode was at 20i to 73i cm⁻¹, VASP's lay within 9 cm⁻¹ of it."}, "notes": ["The force constants are from frozen waves at 6 distinct wavevectors, on a superlattice that is at least 10 Å across.", "The LO–TO splitting is from Born charges and ε∞ found by perturbation theory in our DFT code with PBEsol+U, on the crystal as relaxed in PBEsol+U, with a U of 7 eV on Cu, so the longitudinal modes and the highest frequency are less sure than the rest.", "The optical frequencies at Γ are without the shift of the longitudinal modes.", "The zone's boundary is listed only where a wave doubles the cell.", "The dispersion's lines are in the reciprocal axes of the conventional cell, and run from Γ up to the wave that doubles the primitive cell. A point with * is interpolated, which is least sure for the lowest branches, and can make a real mode imaginary. At ζ = 0 the longitudinal modes have their shift for that direction.", "A negative frequency is an imaginary one.", "Wavevectors q are in the reciprocal axes of the conventional cell. After ≡ comes the shortest equivalent one.", "The values leave out spin–orbit coupling.", "The remaining notes are on the crystal's structure and ground state.", "r²SCAN can choose the wrong magnetic order, or give one to a crystal that really has none."], "caution": "Some of these results are doubtful; see the notes after them.", "structure": {"cell": {"a": 6.759, "b": 7.81, "c": 7.136, "beta": 117.69}, "sites": [["Cu", "4e", 0, 0.3526, 0.25], ["Sb", "4a", 0, 0, 0], ["B", "4e", 0, 0.6776, 0.25], ["O", "4e", 0, 0.1082, 0.25], ["O", "8f", 0.0855, 0.2242, 0.6321], ["O", "8f", 0.1737, 0.4523, 0.891]], "relaxed_in": "r²SCAN", "starting_structure": "a calculated one from the Alexandria database"}, "values": {"has_imaginary_modes": true, "most_imaginary_frequency_cm-1": -142, "most_imaginary_at": "Γ", "highest_frequency_cm-1": 1108, "optical_frequencies_at_gamma_cm-1": [-142, -121, -33, 47, 147, 159, 176, 185, 215, 219, 238, 283, 294, 295, 317, 325, 331, 346, 351, 365, 401, 466, 482, 482, 520, 522, 545, 594, 612, 612, 613, 674, 684, 687, 712, 728, 729, 756, 775, 827, 858, 937, 946, 1010, 1032], "highest_longitudinal_frequency_at_gamma_cm-1": 1108, "frequencies_at_zone_boundary_cm-1": {"q = (1/2, 1/2, 1/2)": [-120, -81, -12, 56, 109, 162, 162, 178, 187, 191, 206, 208, 212, 248, 253, 267, 285, 298, 313, 321, 338, 352, 381, 383, 468, 483, 518, 519, 541, 558, 589, 593, 610, 626, 674, 693, 704, 721, 734, 742, 760, 783, 838, 864, 948, 963, 1015, 1086], "q = (1, 0, 0) ≡ (0, 1, 0)": [-119, -86, -53, 50, 105, 153, 173, 199, 199, 208, 212, 223, 225, 231, 256, 268, 294, 297, 310, 316, 357, 361, 366, 377, 470, 477, 501, 534, 556, 578, 591, 595, 596, 615, 647, 688, 721, 729, 732, 747, 756, 773, 856, 869, 962, 1002, 1019, 1019], "q = (0, 0, 1/2)": [-110, -110, 35, 35, 92, 92, 122, 122, 171, 171, 208, 208, 231, 231, 289, 289, 305, 305, 321, 321, 370, 370, 387, 387, 469, 469, 514, 514, 528, 528, 594, 594, 627, 627, 684, 684, 697, 697, 737, 737, 784, 784, 846, 846, 941, 941, 1053, 1053], "q = (1/2, 1/2, 0)": [-104, -99, 5, 33, 81, 115, 159, 177, 188, 195, 198, 208, 229, 244, 259, 268, 290, 292, 312, 329, 331, 375, 379, 384, 469, 480, 506, 526, 540, 559, 592, 600, 620, 629, 673, 692, 694, 721, 733, 742, 758, 780, 852, 855, 958, 968, 1011, 1055], "q = (1, 0, 1/2)": [-98, -98, 35, 35, 150, 150, 185, 185, 201, 201, 208, 208, 242, 242, 271, 271, 283, 283, 331, 331, 338, 338, 378, 378, 469, 469, 515, 515, 568, 568, 578, 578, 614, 614, 684, 684, 711, 711, 744, 744, 762, 762, 864, 864, 982, 982, 1020, 1020]}, "dispersion_cm-1": {"(ζ, 0, 0)": {"ζ = 0": [-121, -66, -33, 0, 0, 0, 71, 147, 159, 185, 189, 215, 219, 238, 283, 295, 299, 325, 331, 346, 348, 365, 397, 401, 466, 482, 497, 520, 522, 545, 594, 612, 612, 618, 674, 684, 706, 712, 728, 729, 775, 827, 829, 858, 937, 946, 1017, 1032], "ζ = 1/2*": [-111, -90, -14, 31, 83, 113, 154, 168, 176, 198, 206, 213, 221, 248, 265, 271, 288, 305, 311, 339, 346, 358, 380, 397, 472, 474, 504, 524, 527, 565, 584, 595, 619, 627, 669, 698, 705, 714, 732, 735, 759, 795, 859, 861, 946, 971, 1015, 1041], "ζ = 1": [-119, -86, -53, 50, 105, 153, 173, 199, 199, 208, 212, 223, 225, 231, 256, 268, 294, 297, 310, 316, 357, 361, 366, 377, 470, 477, 501, 534, 556, 578, 591, 595, 596, 615, 647, 688, 721, 729, 732, 747, 756, 773, 856, 869, 962, 1002, 1019, 1019]}, "(0, ζ, 0)": {"ζ = 0": [-142, -121, -33, 0, 0, 0, 47, 147, 159, 176, 185, 215, 219, 240, 283, 294, 296, 317, 325, 331, 346, 351, 365, 411, 466, 482, 482, 520, 534, 562, 612, 612, 613, 642, 674, 684, 687, 712, 728, 730, 756, 775, 827, 882, 937, 1010, 1029, 1032], "ζ = 1/2*": [-122, -116, -35, 38, 88, 127, 171, 175, 177, 191, 194, 213, 227, 229, 238, 282, 283, 303, 317, 331, 339, 369, 369, 389, 468, 482, 497, 524, 557, 562, 600, 605, 616, 618, 655, 675, 712, 727, 729, 742, 753, 778, 846, 868, 949, 1000, 1028, 1028], "ζ = 1": [-119, -86, -53, 50, 105, 153, 173, 199, 199, 208, 212, 223, 225, 231, 256, 268, 294, 297, 310, 316, 357, 361, 366, 377, 470, 477, 501, 534, 556, 578, 591, 595, 596, 615, 647, 688, 721, 729, 732, 747, 756, 773, 856, 869, 962, 1002, 1019, 1019]}, "(0, 0, ζ)": {"ζ = 0": [-121, -106, -33, 0, 0, 0, 64, 147, 159, 176, 185, 215, 238, 253, 283, 295, 308, 325, 331, 332, 346, 365, 380, 401, 466, 482, 485, 520, 522, 545, 594, 612, 612, 615, 674, 684, 689, 728, 729, 740, 775, 795, 827, 858, 937, 946, 1032, 1062], "ζ = 1/4*": [-117, -106, -18, 44, 52, 67, 100, 137, 143, 194, 194, 203, 244, 246, 280, 287, 306, 322, 322, 327, 357, 372, 379, 397, 465, 477, 494, 523, 524, 538, 591, 604, 621, 622, 678, 685, 688, 717, 732, 740, 777, 792, 833, 855, 938, 944, 1040, 1061], "ζ = 1/2": [-110, -110, 35, 35, 92, 92, 122, 122, 171, 171, 208, 208, 231, 231, 289, 289, 305, 305, 321, 321, 370, 370, 387, 387, 469, 469, 514, 514, 528, 528, 594, 594, 627, 627, 684, 684, 697, 697, 737, 737, 784, 784, 846, 846, 941, 941, 1053, 1053]}}, "density_of_states": {"bin_width_cm-1": 100, "percent_of_modes": [4, 11, 15, 14, 5, 11, 10, 12, 4, 4, 4, 0], "percent_imaginary": 5.5}, "mean_frequency_cm-1": null, "zero_point_energy_meV_per_atom": null, "vibrational_entropy_J_per_K_mol_atoms": null, "isochoric_heat_capacity_J_per_K_mol_atoms": null}, "ground_state": {"method": "r²SCAN", "program": "our DFT code", "energy_above_hull_meV_per_atom": 92, "magnetic_order": "antiferromagnetic"}, "notes_on_the_results": {"notes": ["There are imaginary modes at 6 of the 6 wavevectors that were calculated. The lowest calculated mode is 142i cm⁻¹ at Γ. It has 63% of its kinetic energy on Cu and 29% on O. Cu moves furthest. So the crystal would distort at 0 K, unless zero-point motion prevents it. Heat can make such a structure stable, which harmonic phonons can't show.", "The sums over the modes don't count as values, since they need every mode to be real. With every imaginary mode, which is 5.5% of all, taken as a real one of the same size, the sums over the zone give a mean frequency of 465 cm⁻¹, a zero-point energy of 86.5 meV per atom, and at 298 K an entropy of 16.8 and a heat capacity of 16.5 J/(K·mol of atoms). The lowest gap in the spectrum runs from 411 to 465 cm⁻¹.", "The forces are those of its calculated antiferromagnetic order at 0 K.", "The remaining notes are on the crystal's structure and ground state.", "Without a U, the gap in r²SCAN of a compound with moments on an open d shell can be several times too narrow."]}, "run_times": {"this_property": ["Our DFT code, r²SCAN single point, 123 runs (spin-polarised): from 19 s (16 atoms, 192 k-points) to 99 s (32 atoms, 96 k-points) on 16 vCPUs, summing to 89 min.", "Our DFT code, PBEsol+U single point, 4 runs (16 atoms, spin-polarised): from 8 s (32 k-points, light settings) to 17 s (63 k-points) on 4 vCPUs, summing to 50 s.", "Our DFT code, PBEsol+U single point (16 atoms, 256 k-points, spin-polarised): 25 s on 16 vCPUs (AMD EPYC).", "Our DFT code, PBEsol+U search for the lowest filling of the orbitals, 2 runs (16 atoms, 18 k-points, spin-polarised, light settings): 8 to 21 s each on 4 vCPUs (AMD EPYC).", "Our DFT code, PBEsol+U relaxation (16 atoms, 63 k-points, spin-polarised, 6 steps): 13 s on 16 vCPUs (AMD EPYC).", "Our DFT code, PBEsol+U single point with band energies, 2 runs (16 atoms, 256 k-points, spin-polarised): 17 s (bands at 18 k-points) and 22 s (bands at 106 k-points) on 16 vCPUs (AMD EPYC).", "Our DFT code, PBEsol+U DFPT permittivity and Born charges with their ground state (16 atoms, 96 k-points, further k-points of its own for the field's response, spin-polarised): 45 s on 16 vCPUs (AMD EPYC).", "phonopy, phonon spectrum and thermal properties from given force constants (16 atoms): 6 s on 4 vCPUs (AMD EPYC).", "phonopy, phonon density of states from given force constants (16 atoms): 3 s on 4 vCPUs (AMD EPYC).", "phonopy, phonon dispersion from given force constants (16 atoms): 1 s on 4 vCPUs (AMD EPYC).", "Together these used 24 vCPU-hours."]}}